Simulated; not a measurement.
{"formula": "TiNb2In", "space_group": "P4/mmm", "property": "electric field gradients and quadrupole couplings", "method": {"name": "r²SCAN", "program": "dft", "known_error": "In our tests on 74 crystals, 83 quadrupole couplings of various elements lay typically 10% from the measured ones, and within 25% four times in five, though small ones can be far off."}, "notes": ["The gradients are for atoms at rest. Vzz is the tensor's principal value of largest size. A coupling is the size of eQVzz/h, for the isotope's tabulated quadrupole moment Q (Stone, IAEA, INDC(NDS)-0833, 2021).", "Spin–orbit coupling is left out, which can move the gradients at and beside In. In our tests it moved some heavy elements' by next to nothing, and Bi's in Bi₂Se₃ by over half."], "caution": "Some of these results are doubtful; see the notes after them.", "structure": {"cell": {"a": 4.001, "c": 4.58}, "sites": [["Ti", "1a", 0, 0, 0], ["Nb", "2e", 0, 0.5, 0.5], ["In", "1c", 0.5, 0.5, 0]], "relaxed_in": "r²SCAN", "starting_structure": "a calculated one from the Alexandria database"}, "values": {"sites": {"Ti": {"Vzz_1e21_V_per_m2": -5.23, "asymmetry": 0.0, "isotope": "49Ti", "quadrupole_coupling_size_MHz": 31.3, "highest_NQR_line_MHz": 6.7}, "Nb": {"Vzz_1e21_V_per_m2": 3.25, "asymmetry": 0.51, "isotope": "93Nb", "quadrupole_coupling_size_MHz": 25.2, "highest_NQR_line_MHz": 4.1}, "In": {"Vzz_1e21_V_per_m2": -4.84, "asymmetry": 0.0, "Vzz_axis": "along c", "isotope": "115In", "quadrupole_coupling_size_MHz": 90.3, "highest_NQR_line_MHz": 15.0}}}, "ground_state": {"method": "r²SCAN", "program": "dft", "energy_above_hull_meV_per_atom": 27, "magnetic_order": "none"}, "notes_on_the_results": {"notes": ["By Löwdin's projections, In's p orbital along the axis of Vzz holds 0.95 electrons, and the two across it 0.86 each on average. These counts move charge from anions to cations, so they compare only between sites with like neighbours, and to about 0.03 electron. In our tests an imbalance of under 0.2 electron followed the gradient poorly.", "At Ti and Nb, a coarser mesh of k-points may change the gradient by up to a quarter, or by 0.04 × 10²¹ V/m² where it is small."]}, "run_times": {"this_property": ["r²SCAN single point with electric field gradients (4 atoms, 13,328 k-points): 13 s on 16 vCPUs (AMD EPYC).", "r²SCAN single point with electric field gradients (4 atoms, 5,200 k-points): 19 s on 4 vCPUs (AMD EPYC).", "r²SCAN single point (4 atoms, 2,880 k-points): 20 s on 4 vCPUs (AMD EPYC).", "Together these used 6.1 vCPU-minutes."]}}